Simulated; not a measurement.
{"formula": "WMnB2", "space_group": "Amm2", "property": "relaxed structure and formation energy", "method": {"name": "r²SCAN", "program": "our DFT code", "known_error": "On magnetic metals in our tests, it missed measured formation enthalpies by 0.08 eV per atom and volumes by 2% on average. Its competing phases and elements may have used any of our builds. Put on one zero, their energies agreed within 0.13 meV per atom in nine of ten, but about one magnetic run in fifty ended in another state."}, "notes": ["A learned potential took the relaxation's first steps, and DFT finished it. No distortion of lower symmetry was looked for, except any that an order of spins or orbitals brings, so the crystal may be unstable against one.", "The values with spin–orbit coupling rest on a further run, with no atom moved and the spins started along c. All the others leave it out. In our tests on six compounds, our DFT code and VASP differed by 0.01 eV per atom on average in the coupling's effect on the formation energy.", "The hull is built from a list of measured and predicted phases of these elements, in the same method. Most of those were relaxed by a learned potential and then loosely by DFT, which in a few left the potential's cell as it was.", "In our tests the cohesive energies of 22 transition metals missed by 0.4 eV per atom on average, and a compound carries its elements' errors in proportion.", "The states at the Fermi level are averaged over about 0.1 eV.", "A label such as B1 counts that element's sites, in the structure's order.", "The formation energy is relative to bcc W, antiferromagnetic δ-Mn (lower in r²SCAN than its usual form) and α-rhombohedral B.", "r²SCAN can give a metal moments that are too large, or that the real one lacks, and can choose the wrong order."], "values": {"formation_energy_eV_per_atom": -0.439, "energy_above_hull_meV_per_atom": 0, "cohesive_energy_eV_per_atom": 6.33, "band_gap_eV": 0.0, "states_at_fermi_level_per_eV_per_atom": 0.2, "unenhanced_sommerfeld_coefficient_mJ_per_K2_per_mol_of_atoms": 0.48, "density_g_per_cm3": 11.3, "volume_Å3_per_atom": 9.56, "magnetic_order": "antiferromagnetic", "kind_of_order_is_decided_in_this_method": true, "net_moment_μB_per_formula_unit": 0.0, "formation_energy_with_spin_orbit_eV_per_atom": -0.425, "band_gap_with_spin_orbit_eV": 0.0, "states_at_fermi_level_with_spin_orbit_per_eV_per_atom": 0.2, "dimensions_of_bonding": 3, "is_polar": true, "nearest_neighbours_Å": {"B–B": 1.83, "Mn–B": 2.26, "W–B": 2.28}, "neighbours": {"W": "7 B (4 at 2.28 and 3 at 2.33 Å), 6 Mn (4 at 2.77 and 2 at 2.78 Å) and 4 W (2 at 3.02 and 2 at 3.13 Å)", "Mn": "7 B (4 at 2.26, 2 at 2.27 and 1 at 2.41 Å), 6 W (4 at 2.77 and 2 at 2.78 Å) and 2 Mn at 3.02 Å", "B1": "2 B at 1.83 Å (111° apart), 4 Mn at 2.26 Å and 3 W at 2.33 Å", "B2": "2 B at 1.83 Å (111° apart), 3 Mn (2 at 2.27 and 1 at 2.41 Å) and 4 W at 2.28 Å"}, "lowest_mixture_of_other_formulas": [{"formula": "W2MnB2", "space_group": "P4/mbm", "share_of_atoms": 0.417, "formation_energy_eV_per_atom": -0.431, "structure_is_from": "the Materials Project"}, {"formula": "MnB", "space_group": "Pnma", "share_of_atoms": 0.333, "formation_energy_eV_per_atom": -0.468, "structure_is_from": "the Materials Project"}, {"formula": "WB2", "space_group": "P6_3/mmc", "share_of_atoms": 0.25, "formation_energy_eV_per_atom": -0.367, "structure_is_from": "our own calculations"}], "energy_above_that_mixture_meV_per_atom": -11}, "structure": {"cell": {"a": 3.016, "b": 3.127, "c": 8.11}, "sites": [["W", "2a", 0, 0, 0], ["Mn", "2b", 0.5, 0, 0.2886], ["B", "2a", 0, 0, 0.7128], ["B", "2b", 0.5, 0, 0.5857]], "relaxed_in": "r²SCAN", "before_relaxation": {"source": "a calculated one, made by putting other elements into a structure from the Materials Project or the Crystallography Open Database and relaxing it with the learned potential PET-OMat", "space_group": "Amm2", "cell": {"a": 3.008, "b": 3.116, "c": 8.116}, "sites": [["W", "2a", 0, 0, 0], ["Mn", "2b", 0.5, 0, 0.2858], ["B", "2a", 0, 0, 0.7156], ["B", "2b", 0.5, 0, 0.5895]]}}, "notes_on_the_results": {"notes": ["Another structure of this formula, one from our own calculations in space group I-4m2, lies 9 meV per atom above the crystal.", "The relaxed crystal is itself among the listed phases, one from Alexandria.", "It has no gap, as the valence and conduction bands overlap, by at least 0.56 eV.", "With spin–orbit coupling it has no gap, as the valence and conduction bands overlap by at least 0.49 eV. Without it there is none, as they overlap by at least 0.56 eV. The two overlaps come from different k-points, so a change in them needn't all be the coupling's."]}, "run_times": {"relaxation_and_ground_state": ["Our DFT code, r²SCAN single point, 3 runs (spin-polarised): from 4 s (4 atoms, 216 k-points) to 17 s (8 atoms, 486 k-points, light settings) on 4 vCPUs (Intel Xeon 6975P-C), summing to 28 s.", "Our DFT code, r²SCAN relaxation (4 atoms, 972 k-points, spin-polarised, 6 steps): 35 s on 4 vCPUs (Intel Xeon Platinum 8259CL).", "Our DFT code, r²SCAN relaxation (4 atoms, 5,400 k-points, spin-polarised, 5 steps): 23 s on 16 vCPUs (AMD EPYC).", "Our DFT code, r²SCAN single point, 12 runs (light settings): from 6 s (4 atoms, 864 k-points) to 19 s (8 atoms, 432 k-points, spin-polarised) on 4 vCPUs (AMD EPYC), summing to 2.6 min.", "Our DFT code, r²SCAN single point, 2 runs (spin-polarised): 8 s (8 atoms, 1,152 k-points) and 10 s (16 atoms, 216 k-points, light settings) on 16 vCPUs (AMD EPYC).", "Our DFT code, r²SCAN relaxation, 2 runs (8 atoms, spin-polarised, 6 steps): 11 s (540 k-points) and 14 s (528 k-points) on 16 vCPUs (AMD EPYC).", "Our DFT code, r²SCAN single point with band energies, 5 runs (8 atoms, 1,152 k-points, spin-polarised): from 13 s (bands at 15 k-points) to 25 s (bands at 783 k-points) on 16 vCPUs (AMD EPYC), summing to 98 s.", "Our DFT code, r²SCAN single point with density of states (8 atoms, 300 k-points, 2,400-point k-mesh for the density of states, spin-polarised): 14 s on 16 vCPUs (AMD EPYC).", "Our DFT code, r²SCAN+SOC single point with density of states (8 atoms, 300 k-points, 2,400-point k-mesh for the density of states): 34 s on 16 vCPUs (AMD EPYC).", "Our DFT code, r²SCAN+SOC single point with band energies (8 atoms, 300 k-points, bands at 14 k-points): 8 s on 16 vCPUs (AMD EPYC).", "Together these used 73 vCPU-minutes."]}}